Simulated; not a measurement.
{"property": "binding energies and charge levels of a defect pair", "host": "quartz-type GeO₂", "formula": "GeO2", "space_group": "P3_121", "defect": "Al on a site of Ge next to Y on a site of Ge", "symbol": "Al_Ge–Y_Ge", "method": "The defects' values and the gaps are calculated by DFT, and not measured. The main ones are the hybrid HSE06's, with PBE0's and r²SCAN's beside them where those were obtained. The program is the DFT code, a plane-wave PAW code, at 420 eV, with one mean-value k-point in each supercell. In every functional the cell is held at r²SCAN's lattice, and the host's sites and the distances between them are r²SCAN's. At each charge r²SCAN relaxed many starts in the small cell (sites, bonds made or broken, spins and random moves), and the best of those in the main cell. HSE06 then relaxed the best few at the charges that might be stable, with further starts where a carrier might settle on one atom. PBE0, whose gap is wider, relaxed HSE06's lowest states again. Charged cells have Kumagai and Oba's correction (Phys. Rev. B 89, 195205), by our own code, with the static permittivity. Band edges are the perfect crystal's in the same functional, a hybrid's from a coarse mesh plus r²SCAN's change to a fine one, and they aren't shifted to the measured gap. As a check of the size, r²SCAN's lowest structures were relaxed again in the large cell. There is no spin–orbit coupling, dispersion term or vibrational energy. Each run's spin is collinear and fixed. Open shells with no net spin were tried only on dangling bonds in a covalent crystal, or where some moments had turned over by themselves. Holes on separate anions were mostly tried only with parallel spins, so their net spin is undecided.", "known_error": "Against 60 measured levels of pairs, most of them in Si and none a deep one in an oxide, this method's HSE06 missed by 0.09 eV on average and by at most 0.42, so close levels or spins may be in the wrong order, and 14 of the 60 came out metastable or at or beyond a band's edge. Against 18 measured binding energies HSE06 missed by 0.21 eV on average and by at most 0.74, nearly always binding too strongly. Other functionals' values weren't checked against measurements. Levels in wide-gap oxides and nitrides are probably less sure, since they move with the share of exact exchange. The large cell moved about 95% of r²SCAN's levels and bindings by 0.09 eV or less, though it tends to move a layered host's further. Searching 61 defects again, with three times the random moves, found a lower state in HSE06 for 5 of them, by 0.2 to 0.5 eV, and at 7 of 183 stable charges.", "definitions": "The two parts are nearest neighbours of their kinds of site, and an interstitial lies beside its partner or on an atom beside it. A binding energy is the separate parts' energy less the pair's, so it's positive where they attract. At a fixed charge the parts share it in the cheapest way that their counted states allow, which may leave a hole (h⁺) or an electron (e⁻) to the crystal. At a given Fermi level each has its own stable charge, and electrons come and go at that level. A neutral defect is the lowest of its neutral state and its charged ones with their carriers given to the crystal, at the band's edge or self-trapped. Each charge has the lowest sites, shape and spin that were found for it, so a level may join states on unlike sites. Levels are thermodynamic. Stable charges, structures and unlabelled values are HSE06's. A level at or just beyond an edge is of a localised state, and may lie inside the real gap, above all where HSE06's is too narrow. Another functional's values are for the same charges, from its own valence band, and may lie outside its own gap. They're left out where no such state was obtained in it, or its lowest isn't counted. A state isn't counted if a carrier has over 30% of its weight spread on the far half of the atoms, so shallow, hydrogen-like levels are missing, and such a donor or acceptor shows as charged across the gap. Nor is one in which the host breaks down at an extreme charge, by joining its anions with more holes than the parts bring or by further atoms leaving their sites, though most that have a milder charge's shape do count, as do most pairs with v_O at +2. Such states weren't searched in full. A state's energy is its cell's less the perfect cell's, with its electrons exchanged at the valence band's top and no reservoir for its atoms. Its nearest atoms are in Å from its middle. An atom's moment is the spin in its share of the cell, which can be a neighbour's dangling bond's. A small v is a vacancy.", "notes_with_values_in_HSE06_unless_they_name_another_method": ["Some of these results are doubtful; see the notes after them."], "band_gap_eV": {"HSE06": 5.47, "PBE0": 6.21, "r2SCAN": 4.22}, "binding_energies": {"at_fixed_charge": [{"reaction": "Al_Ge(0) + Y_Ge(+2) → Al_Ge–Y_Ge(+2)", "doubt": "Undecided, since in HSE06 it would move by +1.3 eV with the rearranged states that aren't counted.", "binding_eV": {"HSE06": 0.61, "PBE0": 0.62, "r2SCAN": 0.34}}, {"reaction": "Al_Ge(0) + Y_Ge(0) → Al_Ge–Y_Ge(0)", "doubt": "Undecided, since in HSE06 it would move by -0.8 eV with the rearranged states that aren't counted.", "binding_eV": {"HSE06": 1.81, "PBE0": 1.81, "r2SCAN": 1.32, "r2SCAN_in_the_large_cell": 1.36}}, {"reaction": "Al_Ge(-1) + Y_Ge(0) → Al_Ge–Y_Ge(-1)", "binding_eV": {"HSE06": 0.45, "PBE0": 0.45, "r2SCAN": 0.37, "r2SCAN_in_the_large_cell": 0.36}}, {"reaction": "Al_Ge(-1) + Y_Ge(-1) → Al_Ge–Y_Ge(-2)", "binding_eV": {"HSE06": -0.84, "PBE0": -0.84, "r2SCAN": -0.8, "r2SCAN_in_the_large_cell": -0.85}}], "by_fermi_level_in_HSE06": [{"fermi_level": "the host's own trapped hole's", "reaction": "Al_Ge(+1) + Y_Ge(+2) + e⁻ → Al_Ge–Y_Ge(+2)", "doubt": "Undecided, since in HSE06 it would move by +2.3 eV with the rearranged states that aren't counted.", "binding_eV": {"HSE06": 0.12}}, {"fermi_level": "mid-gap", "reaction": "Al_Ge(-1) + Y_Ge(-1) → Al_Ge–Y_Ge(0) + 2 e⁻", "binding_eV": {"HSE06": -0.46}}, {"fermi_level": "the conduction band's bottom", "reaction": "Al_Ge(-1) + Y_Ge(-1) → Al_Ge–Y_Ge(-2)", "binding_eV": {"HSE06": -0.84}}], "between_neutral_defects_in_HSE06": {"binding_eV": {"HSE06": 1.81}, "with_their_carriers_in_the_crystal": []}}, "stable_charges_in_HSE06": [2, 0, -1, -2], "charge_transition_levels": [{"transition": "(+2/0)", "above_valence_band_eV": {"HSE06": 0.23, "PBE0": 0.63, "r2SCAN": -0.45}, "below_conduction_band_in_HSE06_eV": 5.24}, {"transition": "(0/-1)", "above_valence_band_eV": {"HSE06": 2.81, "PBE0": 3.2, "r2SCAN": 1.79, "r2SCAN_in_the_large_cell": 1.84}, "below_conduction_band_in_HSE06_eV": 2.66}, {"transition": "(-1/-2)", "above_valence_band_eV": {"HSE06": 3.04, "PBE0": 3.44, "r2SCAN": 2.13, "r2SCAN_in_the_large_cell": 2.19}, "below_conduction_band_in_HSE06_eV": 2.42}], "levels_of_metastable_charges_between": [{"transition": "(+2/+1)", "above_valence_band_eV": {"HSE06": 0.36, "r2SCAN": -0.44}, "below_conduction_band_in_HSE06_eV": 5.11}, {"transition": "(+1/0)", "above_valence_band_eV": {"HSE06": 0.1, "r2SCAN": -0.46}, "below_conduction_band_in_HSE06_eV": 5.37}], "parts_alone": {"Al_Ge": {"stable_charges_in_HSE06": [1, 0, -1], "charge_transition_levels": [{"transition": "(+1/0)", "above_valence_band_eV": {"HSE06": 0.51, "PBE0": 0.91, "r2SCAN": -0.09, "r2SCAN_in_the_large_cell": -0.08}, "below_conduction_band_in_HSE06_eV": 4.95}, {"transition": "(0/-1)", "above_valence_band_eV": {"HSE06": 1.45, "PBE0": 1.84, "r2SCAN": 0.84, "r2SCAN_in_the_large_cell": 0.84}, "below_conduction_band_in_HSE06_eV": 4.02}]}, "Y_Ge": {"stable_charges_in_HSE06": [2, 1, 0, -1], "charge_transition_levels": [{"transition": "(+2/+1)", "above_valence_band_eV": {"HSE06": 0.53, "PBE0": 0.93}, "below_conduction_band_in_HSE06_eV": 4.94}, {"transition": "(+1/0)", "above_valence_band_eV": {"HSE06": 1.12, "PBE0": 1.52}, "below_conduction_band_in_HSE06_eV": 4.35}, {"transition": "(0/-1)", "above_valence_band_eV": {"HSE06": 1.75, "PBE0": 2.15, "r2SCAN": 0.97, "r2SCAN_in_the_large_cell": 0.98}, "below_conduction_band_in_HSE06_eV": 3.72}]}}, "states": [{"method": "HSE06", "charge": 2, "stable_for_fermi_levels_eV": [0.0, 0.23], "net_spin_μB": 4, "structure": "One Al lies 0.58 Å from a 4-fold site of Ge, with 4 O at 1.69 to 1.84 Å. One Y lies between the sites, with 7 O at 2.18 to 2.77 Å. A 4-fold site of Ge is empty, 3.66 Å from the Al and 1.91 Å from the Y. Those two atoms are 3.12 Å apart. Its largest moments, in μB, are 1.04 on O, 0.93 on O, 0.90 on O and 0.89 on O.", "energy_eV": {"HSE06": 4199.079}, "of_which_Kumagai_Oba_correction_eV": 1.085, "nearest_atoms": ["Al -1.66 0.96 1.02", "Y 1.19 0.25 -0.02", "O -0.29 -1.67 -2.39", "O 0.57 -2.02 0.48", "O -2.39 -0.46 1.58", "O -2.45 2.38 0.49", "O 2.07 -1.12 -1.62", "O -0.02 1.21 1.77", "O -0.88 0.57 -0.60", "O 2.85 1.87 0.37", "O 2.89 -0.48 1.44", "O 1.77 2.15 -1.95"], "next_state_found": {"method": "HSE06", "higher_by_eV": {"HSE06": 0.02}, "net_spin_μB": 2, "structure": "One Al lies 0.60 Å from a 4-fold site of Ge, with 4 O at 1.69 to 1.84 Å. One Y lies between the sites, with 7 O at 2.18 to 2.79 Å. A 4-fold site of Ge is empty, 3.69 Å from the Al and 1.92 Å from the Y. Those two atoms are 3.12 Å apart. Its largest moments, in μB, are 1.03 on O, 0.92 on O, 0.90 on O and -0.90 on O. With opposed moments it may be a broken-symmetry stand-in, in which case the true spin state and the gaps to other spins may differ."}}, {"method": "HSE06", "charge": 1, "stable_for_fermi_levels_eV": null, "net_spin_μB": 3, "structure": "One Al lies 0.56 Å from a 4-fold site of Ge, with 4 O at 1.70 to 1.83 Å. One Y lies between the sites, with 7 O at 2.06 to 2.90 Å. A 4-fold site of Ge is empty, 3.65 Å from the Al and 1.83 Å from the Y. Those two atoms are 3.16 Å apart. Its largest moments, in μB, are 0.97 on O, 0.90 on O, 0.76 on O and 0.25 on O.", "energy_eV": {"HSE06": 4199.436}, "of_which_Kumagai_Oba_correction_eV": 0.283}, {"method": "HSE06", "charge": 0, "stable_for_fermi_levels_eV": [0.23, 2.81], "net_spin_μB": 0, "structure": "One O lies between the sites, with 1 O at 1.45 Å, 1 Ge at 1.82 Å and 1 Y at 2.45 Å. One Al lies 0.48 Å from a 4-fold site of Ge, with 4 O at 1.69 to 1.87 Å. One Y lies between the sites, with 7 O at 2.03 to 2.66 Å. A 2-fold site of O is empty, 1.16 Å from the O, 4.19 Å from the Al and 3.14 Å from the Y. A 4-fold site of Ge is empty, 1.29 Å from the O, 3.27 Å from the Al and 1.42 Å from the Y. The two empty sites are 1.75 Å apart.", "energy_eV": {"HSE06": 4199.534}, "of_which_Kumagai_Oba_correction_eV": 0, "nearest_atoms": ["O -0.44 -0.25 -0.76", "Al -1.40 1.42 1.61", "Y 1.38 0.41 0.76", "O -0.64 1.00 -0.05", "O -2.19 0.12 2.35", "O -2.18 2.88 1.20", "Ge -1.90 -0.60 -1.79", "O 0.12 1.80 2.51", "O 0.73 -1.39 1.55", "O 2.65 -0.15 -0.73", "O 3.14 0.17 2.29", "O -2.15 -2.23 -2.40"], "next_state_found": {"method": "HSE06", "higher_by_eV": {"HSE06": 0.24}, "net_spin_μB": 0, "structure": "One Al lies between the sites, with 4 O at 1.70 to 1.93 Å. One O lies between the sites, with 1 O at 1.45 Å and 1 Y at 2.17 Å. One Y lies 0.95 Å from a 4-fold site of Ge, with 6 O at 2.05 to 2.72 Å. A 4-fold site of Ge is empty, 1.28 Å from the Al, 3.41 Å from the O and 2.30 Å from the Y. A 2-fold site of O is empty, 3.02 Å from the Al, 1.84 Å from the O and 1.14 Å from the Y. The two empty sites are 1.75 Å apart."}}, {"method": "HSE06", "charge": -1, "stable_for_fermi_levels_eV": [2.81, 3.04], "net_spin_μB": 1, "structure": "One Al lies 0.47 Å from a 4-fold site of Ge, with 4 O at 1.72 to 1.81 Å. One Y lies on a 4-fold site of Ge, with 4 O at 2.07 to 2.22 Å. Those two atoms are 3.51 Å apart. Its largest moments, in μB, are 0.90 on O.", "energy_eV": {"HSE06": 4202.341}, "of_which_Kumagai_Oba_correction_eV": 0.228, "nearest_atoms": ["Al -0.94 1.02 1.07", "Y 0.94 -1.02 -1.07", "O -1.94 2.20 0.31", "O -1.68 -0.51 1.33", "O 0.19 1.26 2.35", "O 0.30 0.93 -0.25", "O 2.91 -0.86 -1.70", "O 0.76 -2.35 0.51", "O 0.03 -1.96 -2.69"], "next_state_found": {"method": "HSE06", "higher_by_eV": {"HSE06": 0.03}, "net_spin_μB": 1, "structure": "One Al lies 0.30 Å from a 4-fold site of Ge, with 4 O at 1.71 to 1.81 Å. One Y lies 0.30 Å from a 4-fold site of Ge, with 4 O at 2.07 to 2.24 Å. Those two atoms are 3.45 Å apart. Its largest moments, in μB, are 0.92 on O."}}, {"method": "HSE06", "charge": -2, "stable_for_fermi_levels_eV": [3.04, 5.47], "net_spin_μB": 0, "structure": "One O lies between the sites, with 1 Al at 1.78 Å, 1 Ge at 1.98 Å, 1 Y at 2.20 Å and 1 O at 2.46 Å. One Al lies 0.62 Å from a 4-fold site of Ge, with 4 O at 1.73 to 1.78 Å and 1 Ge at 2.68 Å. One Y lies 0.63 Å from a 4-fold site of Ge, with 5 O at 2.10 to 3.03 Å. A 2-fold site of O is empty, 1.13 Å from the O, 2.31 Å from the Al and 1.13 Å from the Y.", "energy_eV": {"HSE06": 4205.385}, "of_which_Kumagai_Oba_correction_eV": 0.933, "nearest_atoms": ["O -0.47 0.60 0.28", "Al -0.01 1.14 -1.36", "Y 0.55 -1.29 0.77", "O 1.69 0.92 -1.61", "O -0.67 2.71 -0.98", "O -0.77 0.13 -2.56", "Ge -1.35 2.34 0.63", "O 1.91 -1.28 2.36", "O -0.39 -3.06 1.40", "O 1.87 -2.08 -0.68"], "next_state_found": {"method": "HSE06", "higher_by_eV": {"HSE06": 0.17}, "net_spin_μB": 0, "structure": "One Al lies 0.34 Å from a 4-fold site of Ge, with 4 O at 1.71 to 1.76 Å. One Y lies 0.35 Å from a 4-fold site of Ge, with 4 O at 2.05 to 2.12 Å. Those two atoms are 3.23 Å apart."}}], "search": {"charges_tried": [-4, -3, -2, -1, 0, 1, 2, 3, 4], "r2SCAN_relaxations_in_the_small_cell": 361, "r2SCAN_relaxations_in_the_main_cell": 75, "HSE06_relaxations": 52}, "host_crystal": {"lattice": "relaxed in r²SCAN", "primitive_cell_Å": ["4.9865 0.0000 0.0000", "-2.4932 4.3184 0.0000", "0.0000 0.0000 5.6772"], "atoms_Å": ["Ge 2.2495 0.0000 1.8924", "Ge -1.1247 1.9481 3.7848", "Ge 1.3685 2.3703 0.0000", "O -1.2737 3.0090 2.4028", "O 0.5242 1.7109 4.2952", "O 0.7495 3.9169 0.5104", "O 3.2427 0.4015 3.2744", "O 1.2196 1.3094 1.3820", "O 3.0174 2.6075 5.1668"], "static_permittivity_in_r2SCAN_xx_yy_zz": [5.9, 5.9, 6.0], "supercells": {"small": {"atoms": 72, "nearest_image_Å": 10.3}, "main": {"atoms": 126, "nearest_image_Å": 12.4, "matrix": [[0, 1, -2], [2, -1, 0], [-3, -2, 0]], "k_point": [0.23, 0.353, -0.208]}, "large": {"atoms": 270, "nearest_image_Å": 16}}}, "notes_on_the_results": {"notes_with_values_in_HSE06_unless_they_name_another_method": ["Al_Ge–Y_Ge(+2) has another spin within 0.1 eV, so its spin is undecided.", "In r²SCAN, at some Fermi levels, the atoms of Al_Ge–Y_Ge are lower as another defect of charge +3, which isn't counted. There: One O lies between the sites, with 1 Ge at 1.71 Å and 1 Y at 2.08 Å. One Ge lies between the sites, with 4 O at 1.69 to 1.99 Å and 1 Ge at 2.69 Å. One Ge lies between the sites, with 4 O at 1.70 to 1.96 Å. One Al lies between the sites, with 5 O at 1.72 to 2.01 Å and 1 Ge at 2.68 Å. One Y lies 0.92 Å from a 2-fold site of O, with 7 O at 2.08 to 2.79 Å. One O lies 0.88 Å from a 2-fold site of O, with 1 O at 1.20 Å. A 4-fold site of Ge is empty, 4.30 Å from the O, 4.17 Å from the Ge and 1.27 Å from the Ge. A 4-fold site of Ge is empty, 2.78 Å from the O, 1.21 Å from the Ge and 4.42 Å from the Ge. A 4-fold site of Ge is empty, 1.82 Å from the O, 5.27 Å from the Ge and 6.60 Å from the Ge. A 2-fold site of O is empty, 1.76 Å from the O, 4.82 Å from the Ge and 6.33 Å from the Ge. A 4-fold site of Ge is empty, 3.17 Å from the O, 5.38 Å from the Ge and 5.36 Å from the Ge. Its largest moments, in μB, are 1.00 on O, 0.95 on O, -0.61 on O and -0.35 on O. With opposed moments it may be a broken-symmetry stand-in, in which case the true spin state and the gaps to other spins may differ.", "No state of Al_Ge–Y_Ge(-3) was found, as each relaxation that ended had changed it into other defects or distorted the whole cell.", "Al_Ge–Y_Ge(+1) has a state in which atoms of the host have joined or left their sites to take the further holes, which isn't counted. It would lie under the less positive charges for a Fermi level below 2.71 eV.", "Al_Ge–Y_Ge(+2) has a state in which atoms of the host have joined or left their sites to take the further holes, which isn't counted. It would lie under the less positive charges for a Fermi level below 1.57 eV. The state that is given lies 2.68 eV above it.", "Al_Ge–Y_Ge(+3) has a state in which atoms of the host have joined or left their sites to take the further holes, which isn't counted. It would lie under the less positive charges for a Fermi level below 1.87 eV.", "Al_Ge–Y_Ge(+4) has a state in which atoms of the host have joined or left their sites to take the further holes, which isn't counted. It would lie under the less positive charges for a Fermi level below 1.38 eV.", "Y_Ge(+2) has another spin within 0.1 eV, so its spin is undecided.", "Y_Ge(+1) has another spin within 0.1 eV, so its spin is undecided.", "In r²SCAN, at some Fermi levels, the atoms of Y_Ge are lower as another defect of charge +3, which isn't counted. There: One Ge lies between the sites, with 5 O at 1.79 to 1.95 Å and 1 Ge at 2.71 Å. One O lies between the sites, with 2 O at 1.43 to 1.48 Å and 1 Y at 2.95 Å. One Y lies 0.73 Å from a 2-fold site of O, with 7 O at 2.00 to 2.95 Å. One O lies between the sites, with 1 Ge at 1.72 Å and 1 Y at 2.00 Å. A 4-fold site of Ge is empty, 1.59 Å from the Ge, 4.27 Å from the O and 1.68 Å from the Y. A 2-fold site of O is empty, 5.96 Å from the Ge, 2.49 Å from the O and 2.76 Å from the Y. A 4-fold site of Ge is empty, 4.66 Å from the Ge, 1.46 Å from the O and 1.64 Å from the Y.", "Y_Ge(+1) has a state in which atoms of the host have joined or left their sites to take the further holes, which isn't counted. It would lie under the less positive charges for a Fermi level below 1.98 eV. The state that is given lies 1.09 eV above it.", "Y_Ge(+2) has a state in which atoms of the host have joined or left their sites to take the further holes, which isn't counted. It would lie under the less positive charges for a Fermi level below 1.50 eV. The state that is given lies 1.35 eV above it.", "The search of Y_Ge(+2) was cut short, or few of its relaxations ended as this defect, so a lower state may be missing.", "Y_Ge(+3) has a state in which atoms of the host have joined or left their sites to take the further holes, which isn't counted. It would lie under the less positive charges for a Fermi level below 1.50 eV.", "In HSE06 the host traps a hole by itself, 0.03 eV from the band's edge, so a further one that a defect holds no more than 0.05 eV deeper isn't counted."]}, "run_times": ["search of many r²SCAN relaxations, four at a time, in the small cell, 11 runs (72 atoms): 493 to 2,327 s each on 16 vCPUs (AMD EPYC).", "r²SCAN relaxation, in the main cell, 76 runs: 32 to 598 s each on 8 vCPUs (AMD EPYC, Intel Xeon).", "HSE06 band edges, in the primitive cell (9 atoms): 16 s on 32 vCPUs (AMD EPYC).", "r²SCAN band edges, in the primitive cell, 2 runs (9 atoms): 5 to 15 s each on 32 vCPUs (AMD EPYC).", "HSE06 relaxation, in the main cell, 53 runs: 5 to 33 s each on one H100.", "HSE06 relaxation, in the main cell, which ended unfinished: 39 s on one H100.", "r²SCAN relaxation, in the large cell, 5 runs: 4 to 41 s each on one H100.", "PBE0 relaxation, in the main cell, 5 runs: 5 to 12 s each on one H100.", "PBE0 band edges, in the primitive cell (9 atoms): 15 s on 32 vCPUs (AMD EPYC)."]}